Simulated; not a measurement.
{"formula": "La2Rh3", "space_group": "Fdd2", "property": "optical response and colour of a metal", "method": {"name": "r²SCAN", "program": "dft", "known_error": "In our tests on 21 metals, its reflectance near 633 nm missed the measured one by 4 percentage points in the median, but by 19 to 28 in copper, TiN and AuAl₂, and in an earlier test by 38 in VN."}, "notes": ["The spectrum is that of independent particles, without local fields or spin–orbit coupling. The free electrons' damping isn't calculated, but taken as 0.1 eV. The transitions between bands are smeared by 0.1 eV, and their lifetimes, which would smooth peaks and dips, are left out.", "A reflectance is a flat surface's at normal incidence, and the colour is that of its mirror reflection in daylight. They and ε are means over polarisations. The film is free-standing and has that mean ε, and the sunlight is AM1.5G. The sphere is far smaller than the wavelength, and a value for a range is a mean over photon energy. The dip is the lowest clear local minimum from 390 to 750 nm, and its place is only rough.", "r²SCAN misplaces the f levels of La, so the transitions from or to them are unreliable.", "The lowest plasmon is taken as the first energy at which ε₁ rises through zero with an ε₂ under 2, or under 5 if that zero is sharp. The strongest peak of energy loss can lie far higher. Over 8 eV ε₁ often grazes zero, so the plasmon can be many eV wide, and another zero could have counted. Its energy hasn't been tested against measurement."], "structure": {"cell": {"a": 9.716, "b": 16.321, "c": 5.386}, "sites": [["La", "16b", 0.0819, 0.2025, 0], ["Rh", "8a", 0, 0, 0.2209], ["Rh", "16b", 0.0762, 0.1254, 0.4854]], "relaxed_in": "r²SCAN", "starting_structure": "a calculated one from the Alexandria database"}, "values": {"unscreened_plasma_energy_of_free_electrons_eV": 2.08, "least_unscreened_plasma_energy_over_polarisations_eV": 1.61, "polarisation_of_plasmon_and_onset": "along b", "lowest_plasmon_eV": 10.15, "interband_onset_eV": null, "reflectance_percent": {"450 nm": 56, "550 nm": 57, "633 nm": 57, "650 nm": 58}, "permittivity_at_633_nm": {"ε1": 2.4, "ε2": 26}, "dip_in_reflectance": {"wavelength_nm": 400, "reflectance_percent": 53}, "interband_ε2": {"0.5 eV": 57, "0.75 eV": 48, "1 eV": 37, "1.25 eV": 34, "1.5 eV": 33, "2 eV": 26, "3 eV": 17, "5 eV": 7.8}, "colour_CIELAB": {"L*": 80, "a*": 0, "b*": 1, "C*": 1}, "sunlight_absorbed_by_an_opaque_piece_percent": 41, "daylight_through_a_10_nm_film_percent": 17, "width_of_hyperbolic_range_eV": 0.0, "absorption_of_a_small_sphere_in_water_um2_per_um3": {"400 to 700 nm": 12, "700 to 1350 nm": 3.6}, "mean_interband_ε2_from_800_to_2500_nm": 41}, "ground_state": {"method": "r²SCAN", "program": "dft", "energy_above_hull_meV_per_atom": 104, "magnetic_order": "none"}, "notes_on_the_results": {"notes": ["The free electrons' plasma energy is 2.08 eV (2.1 along a, 2.4 along b and 1.6 along c). The plasmon is given for light polarised along b, where the crystal conducts best. That polarisation's ε₁ first rises through zero at 0.34 eV, but with an ε₂ of 118 that is too damped to count as a plasmon. The lowest zero that is sharp, or has little loss, is the plasmon at 10.15 eV.", "For light polarised along b, the ε₂ of the transitions between bands is already over 1 at 0.3 eV, the lowest energy that is looked at, so no onset is given. A clear window, in which it stays under 1 just above the plasmon, is looked for only where the plasmon lies under 5 eV.", "At 633 nm, by axis, ε is −0.34 + 27i along a, −0.70 + 25i along b and 8.2 + 27i along c. Depending on the polarisation, it reflects 59% along a, 58% along b and 55% along c, a contrast of 4 points.", "The absorption of a small sphere of it in water has no strong, clear peak between 0.5 and 5 eV, but rises to 67 μm² per μm³ by 5 eV. The sphere's plasmon needs ε₁ near −3.5 and a small ε₂.", "From 1.39 eV to 2.83 eV, ε₁ is negative for one polarisation and positive for another, and that is the widest of several such stretches. But to count as hyperbolic it has to be larger in size than ε₂ in both, and no such range is 0.05 eV wide. Within that stretch it comes nearest at 2.32 eV, where ε is 0.21 + 23i along a, −3.4 + 21i along b and 7.1 + 30i along c.", "The remaining notes are on the crystal's structure and ground state.", "Another structure of this formula, one built by analogy in space group Cmce, lies 25 meV per atom below the crystal."]}, "run_times": {"this_property": ["r²SCAN single point with independent-particle optics (10 atoms, 320 k-points, 160-point k-mesh for the optics, 213 bands, k·p interpolation between the k-points): 5.9 min on 4 vCPUs (Intel Xeon)."]}}